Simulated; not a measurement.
{"formula": "Al2SeSCl2", "space_group": "Cm", "property": "relaxed structure and formation energy", "method": {"name": "r²SCAN+rVV10", "program": "dft", "known_error": "On crystals of molecules or chains in our tests, it missed measured formation enthalpies by 0.07 eV per atom and volumes by 3% on average. Its competing phases and elements may have used any of our builds. Put on one zero, their energies agreed within 0.13 meV per atom in nine of ten, but about one magnetic run in fifty ended in another state."}, "notes": ["The hull is built from a list of measured and predicted phases of these elements, in the same method. Most of those were relaxed by a learned potential and then loosely by DFT, which in a few left the potential's cell as it was.", "A label such as Al1 counts that element's sites, in the structure's order.", "The formation energy is relative to fcc Al, trigonal Se, orthorhombic S₈ and Cl₂ molecules.", "Our list of phases has no other structure of this formula, so none was compared.", "The gap in r²SCAN+rVV10 is typically 20 to 30% too narrow, by our tests."], "structure": {"cell": {"a": 13.915, "b": 3.715, "c": 6.551, "beta": 118.12}, "sites": [["Al", "2a", 0, 0, 0], ["Al", "2a", 0.3496, 0, 0.0971], ["Se", "2a", 0.5479, 0, 0.2621], ["S", "2a", 0.8125, 0, 0.8636], ["Cl", "2a", 0.0544, 0, 0.7504], ["Cl", "2a", 0.2914, 0, 0.3402]], "relaxed_in": "r²SCAN+rVV10", "before_relaxation": {"source": "a calculated one from the Open Quantum Materials Database", "space_group": "Cm", "cell": {"a": 14.529, "b": 3.721, "c": 6.951, "beta": 111.59}, "sites": [["Al", "2a", 0, 0, 0], ["Al", "2a", 0.3543, 0, 0.099], ["Se", "2a", 0.5362, 0, 0.2405], ["S", "2a", 0.8279, 0, 0.8864], ["Cl", "2a", 0.0624, 0, 0.7707], ["Cl", "2a", 0.2859, 0, 0.3181]]}}, "values": {"formation_energy_eV_per_atom": -1.433, "energy_above_hull_meV_per_atom": 18, "cohesive_energy_eV_per_atom": 4.08, "band_gap_eV": 4.02, "gap_is_direct": false, "least_direct_gap_eV": 4.09, "density_g_per_cm3": 2.62, "volume_Å3_per_atom": 24.89, "magnetic_order": "none", "dimensions_of_bonding": 1, "is_polar": true, "nearest_neighbours_Å": {"Al–Cl": 2.1, "Al–S": 2.3, "Al–Se": 2.4}, "neighbours": {"Al1": "1 Cl at 2.10 Å, 1 S at 2.33 Å and 2 Se at 2.40 Å [AlClSSe₂ tetrahedron, angles 99 to 118°]", "Al2": "1 Cl at 2.10 Å, 2 S at 2.30 Å and 1 Se at 2.44 Å [AlClS₂Se tetrahedron, angles 98 to 117°]", "Se": "3 Al (2 at 2.40 and 1 at 2.44 Å)", "S": "3 Al (2 at 2.30 and 1 at 2.33 Å)", "Cl1": "1 Al at 2.10 Å", "Cl2": "1 Al at 2.10 Å"}, "shortest_distances_of_other_pairs_Å": {"Al–Al": 3.08}, "lowest_mixture_of_other_formulas": [{"formula": "AlCl3", "space_group": "C2/m", "share_of_atoms": 0.444, "formation_energy_eV_per_atom": -1.856, "structure_is_from": "the Materials Project"}, {"formula": "Al2S3", "space_group": "I4_1/amd", "share_of_atoms": 0.278, "formation_energy_eV_per_atom": -1.26, "structure_is_from": "the Materials Project"}, {"formula": "Al2Se3", "space_group": "Pnma", "share_of_atoms": 0.278, "formation_energy_eV_per_atom": -0.996, "structure_is_by_analogy": true}], "energy_above_that_mixture_meV_per_atom": 18}, "notes_on_the_results": {"notes": ["DFT reaches this structure both by itself and after a learned potential has taken the relaxation's first steps. No distortion of lower symmetry was looked for, except any that an order of spins or orbitals brings, so the crystal may be unstable against one.", "Through its 2 Se, 1 S and 1 Cl, Al1 shares edges with 2 Al, and corners with 2 Al (Al–Se–Al 101°). Through its 1 Se, 2 S and 1 Cl, Al2 shares edges with 2 Al, and corners with 2 Al (Al–S–Al 107°).", "The strongest bonds, judged by their lengths, form chains, and the shortest contact between those is Al–Cl at 3.59 Å.", "The Al₂Se₃ in the mixture lies 5 meV per atom below a measured form, which is in space group Cc (COD 2310488).", "No moments survive from a start with parallel spins.", "The band gap is indirect, from a point near k = (0, 0.13, 0) to the zone-boundary point k = (1, 0, 0). The least direct gap lies at Γ. Here k is in the reciprocal axes of the conventional cell."]}, "run_times": {"relaxation_and_ground_state": ["The learned potential PET-MAD, first guess at the structure, which DFT may not use (6 atoms): 15 s on 4 vCPUs (AMD EPYC).", "r²SCAN+rVV10 single point, 2 runs (6 atoms, 60 k-points, spin-polarised): 17 to 19 s each on 4 vCPUs (Intel Xeon).", "r²SCAN+rVV10 relaxation, 3 runs (6 atoms): from 16 s (48 k-points, 5 steps) to 38 s (60 k-points, 10 steps) on 4 vCPUs (Intel Xeon), summing to 76 s.", "r²SCAN+rVV10 relaxation (6 atoms, 240 k-points, 2 steps): 8 s on 16 vCPUs (Intel Xeon).", "r²SCAN+rVV10 single point with band energies, 3 runs (6 atoms, 60 k-points): from 9 s (bands at 11 k-points) to 21 s (bands at 113 k-points) on 4 vCPUs (Intel Xeon), summing to 43 s.", "Together these used 13 vCPU-minutes."]}}